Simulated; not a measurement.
{"series": "Mo–H pairs in conductors", "what_changes": "the host", "about": "These values are gathered from the members' own records, and the series may have further members that aren't given here. A pair of members is compared in the methods that have both. The methods disagree on it if two put it in opposite orders, each by more than any stated margin, and it's otherwise too close to tell if one is within that margin. Signs are counted likewise. A percentage is null where the mean size is within the margin. Agreement between methods doesn't show that they're right.", "quantities": [{"quantity": "the greatest binding energy among the forms calculated, positive where the two attract, in eV", "methods_and_checks": [{"for": ["Al, with Mo (in place of Al) and H (between the sites)"], "about": "Plane-wave PAW DFT in VASP 6.6.1, at 0 K and with no zero-point energy, in one periodic supercell of the ideal crystal. The learned potential PET-MAD proposed starts, and r²SCAN relaxed them. PBEsol and RPBE are single points on those structures, scaled to each one's own volume, and might themselves prefer others. r²SCAN is corrected to a denser k-mesh, on which the other two ran self-consistently. All three share r²SCAN's correction for elastic images. Against five measured pairs of substitutional metals in Cu and Ag, r²SCAN's mean error is 0.03 eV (29%), and it missed our mark on their differences, so close members may be out of order. It binds six measured pairs with interstitial guests in Nb and Ta 8 to 80% too weakly, which met our mark for two interstitials, and missed it for an interstitial with a substitutional guest. Compounds haven't been checked. In three tests in Al and Cu, a larger cell moved r²SCAN's values by 0.001 to 0.08 eV (2 to 60%)."}, {"for": ["Cu, with Mo (in place of Cu) and H (between the sites)", "Ru, with Mo (in place of Ru) and H (between the sites)"], "about": "Plane-wave PAW DFT in VASP 6.6.1, at 0 K and with no zero-point energy, in one periodic supercell of the ideal crystal. The learned potential PET-MAD proposed starts, and r²SCAN relaxed them. PBEsol and RPBE are single points on those structures, scaled to each one's own volume, and might themselves prefer others. All three share r²SCAN's corrections for a denser k-mesh and for elastic images. Against five measured pairs of substitutional metals in Cu and Ag, r²SCAN's mean error is 0.03 eV (29%), and it missed our mark on their differences, so close members may be out of order. It binds six measured pairs with interstitial guests in Nb and Ta 8 to 80% too weakly, which met our mark for two interstitials, and missed it for an interstitial with a substitutional guest. Compounds haven't been checked. In three tests in Al and Cu, a larger cell moved r²SCAN's values by 0.001 to 0.08 eV (2 to 60%)."}], "members": [{"member": "Al, with Mo (in place of Al) and H (between the sites)", "note": "r²SCAN's are 1.75 Å apart. Its own record lists doubts.", "r²SCAN": 0.218, "PBEsol": 0.264, "RPBE": 0.204}, {"member": "Cu, with Mo (in place of Cu) and H (between the sites)", "note": "r²SCAN's are 1.87 Å apart.", "r²SCAN": 0.216, "PBEsol": 0.198, "RPBE": 0.266}, {"member": "Ru, with Mo (in place of Ru) and H (between the sites)", "note": "r²SCAN's are 1.99 Å apart.", "r²SCAN": 0.046, "PBEsol": 0.044, "RPBE": 0.041}], "agreement": {"margin": 0.02, "all methods": {"on_each_member's_sign": {"agree": 3, "disagree": 0}, "on_each_pair's_order": {"agree": 2, "disagree": 1}}, "PBEsol against r²SCAN": {"on_each_member's_sign": {"agree": 3, "disagree": 0}, "on_each_pair's_order": {"agree": 2, "disagree": 0, "too_close_to_tell": 1}, "mean_difference": 0.00867, "mean_absolute_difference_as_percent_of_the_mean_size": 13.8, "mean_absolute_difference_in_changes_between_members_as_percent_of_their_mean_size": 37.2}, "RPBE against r²SCAN": {"on_each_member's_sign": {"agree": 3, "disagree": 0}, "on_each_pair's_order": {"agree": 2, "disagree": 0, "too_close_to_tell": 1}, "mean_difference": 0.0103, "mean_absolute_difference_as_percent_of_the_mean_size": 14.4, "mean_absolute_difference_in_changes_between_members_as_percent_of_their_mean_size": 37.2}}}, {"quantity": "the binding energy of the closest form calculated (r²SCAN's lowest of any within 0.15 Å of the least distance), positive where the two attract, in eV", "methods_and_checks": [{"for": ["Al, with Mo (in place of Al) and H (between the sites)"], "about": "Plane-wave PAW DFT in VASP 6.6.1, at 0 K and with no zero-point energy, in one periodic supercell of the ideal crystal. The learned potential PET-MAD proposed starts, and r²SCAN relaxed them. PBEsol and RPBE are single points on those structures, scaled to each one's own volume, and might themselves prefer others. r²SCAN is corrected to a denser k-mesh, on which the other two ran self-consistently. All three share r²SCAN's correction for elastic images. Against five measured pairs of substitutional metals in Cu and Ag, r²SCAN's mean error is 0.03 eV (29%), and it missed our mark on their differences, so close members may be out of order. It binds six measured pairs with interstitial guests in Nb and Ta 8 to 80% too weakly, which met our mark for two interstitials, and missed it for an interstitial with a substitutional guest. Compounds haven't been checked. In three tests in Al and Cu, a larger cell moved r²SCAN's values by 0.001 to 0.08 eV (2 to 60%)."}, {"for": ["Cu, with Mo (in place of Cu) and H (between the sites)", "Ru, with Mo (in place of Ru) and H (between the sites)"], "about": "Plane-wave PAW DFT in VASP 6.6.1, at 0 K and with no zero-point energy, in one periodic supercell of the ideal crystal. The learned potential PET-MAD proposed starts, and r²SCAN relaxed them. PBEsol and RPBE are single points on those structures, scaled to each one's own volume, and might themselves prefer others. All three share r²SCAN's corrections for a denser k-mesh and for elastic images. Against five measured pairs of substitutional metals in Cu and Ag, r²SCAN's mean error is 0.03 eV (29%), and it missed our mark on their differences, so close members may be out of order. It binds six measured pairs with interstitial guests in Nb and Ta 8 to 80% too weakly, which met our mark for two interstitials, and missed it for an interstitial with a substitutional guest. Compounds haven't been checked. In three tests in Al and Cu, a larger cell moved r²SCAN's values by 0.001 to 0.08 eV (2 to 60%)."}], "members": [{"member": "Al, with Mo (in place of Al) and H (between the sites)", "note": "r²SCAN's are 1.75 Å apart. Its own record lists doubts.", "r²SCAN": 0.218, "PBEsol": 0.264, "RPBE": 0.204}, {"member": "Cu, with Mo (in place of Cu) and H (between the sites)", "note": "r²SCAN's are 1.87 Å apart.", "r²SCAN": 0.216, "PBEsol": 0.198, "RPBE": 0.266}, {"member": "Ru, with Mo (in place of Ru) and H (between the sites)", "note": "r²SCAN's are 1.99 Å apart.", "r²SCAN": 0.046, "PBEsol": 0.044, "RPBE": 0.041}], "agreement": {"margin": 0.02, "all methods": {"on_each_member's_sign": {"agree": 3, "disagree": 0}, "on_each_pair's_order": {"agree": 2, "disagree": 1}}, "PBEsol against r²SCAN": {"on_each_member's_sign": {"agree": 3, "disagree": 0}, "on_each_pair's_order": {"agree": 2, "disagree": 0, "too_close_to_tell": 1}, "mean_difference": 0.00867, "mean_absolute_difference_as_percent_of_the_mean_size": 13.8, "mean_absolute_difference_in_changes_between_members_as_percent_of_their_mean_size": 37.2}, "RPBE against r²SCAN": {"on_each_member's_sign": {"agree": 3, "disagree": 0}, "on_each_pair's_order": {"agree": 2, "disagree": 0, "too_close_to_tell": 1}, "mean_difference": 0.0103, "mean_absolute_difference_as_percent_of_the_mean_size": 14.4, "mean_absolute_difference_in_changes_between_members_as_percent_of_their_mean_size": 37.2}}}]}